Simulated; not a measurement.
{"formula": "AsS2", "space_group": "P2_1", "property": "infrared spectrum", "method": {"name": "r²SCAN+rVV10, from the harmonic vibrations at Γ and the Born charges, with the response to a field in r²SCAN", "program": "our DFT code", "known_error": "In our tests of r²SCAN on 200 measured infrared and Raman lines of 41 crystals, half of the frequencies were within 1.6% and nine in ten within 7%, soft ones worst, but no intensity was compared with a measurement."}, "notes": ["By symmetry, the optical modes are 35A + 34B, seen in both Raman and infrared spectra.", "The lines are at their harmonic, transverse frequencies. Stability away from Γ wasn't calculated. Only some are described one by one, mostly the strongest. Intensities are areas, averaged over directions and for a mole of the formula as it's written. A relative one has the largest as 100. Brackets give the direction of the field that is absorbed. Only the main shares of the kinetic energy are given. A line with no motion named may still stretch bonds.", "The remaining notes are on the crystal's structure and ground state.", "The gap in r²SCAN+rVV10 is typically 20 to 30% too narrow, by our tests."], "caution": "The crystal's structure or ground state is in some doubt; see the notes after the results.", "values": {"infrared_active_lines": 69, "strongest_line_cm-1": 271, "its_intensity_km_per_mol": 118, "total_intensity_km_per_mol": 575, "highest_polar_longitudinal_frequency_cm-1": 493, "lines": [{"frequency_cm-1": 30, "symmetry": "A (∥ b)", "relative_intensity": 0, "raman_active": true, "kinetic_energy": "As 53%, S 47%"}, {"frequency_cm-1": 159, "symmetry": "B (⊥ b)", "relative_intensity": 29, "raman_active": true, "kinetic_energy": "S 73%, As 27%"}, {"frequency_cm-1": 247, "symmetry": "B (⊥ b)", "relative_intensity": 27, "raman_active": true, "kinetic_energy": "S 67%, As 33%"}, {"frequency_cm-1": 271, "symmetry": "B (⊥ b)", "relative_intensity": 100, "raman_active": true, "kinetic_energy": "S 72%, As 28%"}, {"frequency_cm-1": 275, "symmetry": "B (⊥ b)", "relative_intensity": 56, "raman_active": true, "kinetic_energy": "S 78%, As 22%"}, {"frequency_cm-1": 287, "symmetry": "B (⊥ b)", "relative_intensity": 46, "raman_active": true, "kinetic_energy": "S 78%, As 22%"}, {"frequency_cm-1": 315, "symmetry": "B (⊥ b)", "relative_intensity": 33, "raman_active": true, "kinetic_energy": "S 81%, As 19%"}, {"frequency_cm-1": 329, "symmetry": "B (⊥ b)", "relative_intensity": 23, "raman_active": true, "kinetic_energy": "S 78%, As 22%"}, {"frequency_cm-1": 376, "symmetry": "A (∥ b)", "relative_intensity": 60, "raman_active": true, "kinetic_energy": "S 73%, As 27%"}, {"frequency_cm-1": 493, "symmetry": "A (∥ b)", "relative_intensity": 0, "raman_active": true, "kinetic_energy": "S 100%", "motion": "stretches S–S"}], "all_absorbing_lines_cm-1": [30, 42, 67, 69, 71, 72, 73, 75, 77, 79, 81, 83, 84, 110, 112, 115, 117, 120, 121, 130, 132, 146, 148, 151, 154, 155, 159, 169, 171, 174, 178, 179, 184, 190, 191, 208, 208, 209, 213, 247, 251, 270, 271, 275, 276, 285, 287, 298, 298, 304, 305, 312, 315, 323, 327, 329, 331, 361, 365, 370, 373, 376, 382, 387, 391, 479, 480, 493, 493], "their_relative_intensities": [0, 0, 2, 0, 0, 0, 0, 0, 8, 0, 1, 0, 0, 0, 0, 0, 1, 16, 1, 0, 0, 6, 0, 0, 0, 1, 29, 1, 1, 0, 0, 0, 0, 0, 0, 0, 5, 0, 4, 27, 0, 1, 100, 56, 0, 1, 46, 7, 0, 0, 4, 0, 33, 8, 0, 23, 0, 8, 6, 0, 0, 60, 4, 9, 11, 0, 3, 0, 0]}, "structure": {"cell": {"a": 7.154, "b": 10.007, "c": 7.923, "beta": 106.17}, "sites": [["As", "2a", 0.0354, 0, 0.3759], ["As", "2a", 0.1107, 0.5092, 0.1562], ["As", "2a", 0.2676, 0.2839, 0.9375], ["As", "2a", 0.4055, 0.2906, 0.4684], ["S", "2a", 0.051, 0.2848, 0.6595], ["S", "2a", 0.0532, 0.2877, 0.1117], ["S", "2a", 0.237, 0.9742, 0.6591], ["S", "2a", 0.2692, 0.0007, 0.2194], ["S", "2a", 0.3186, 0.5055, 0.9783], ["S", "2a", 0.3191, 0.5065, 0.4359], ["S", "2a", 0.3616, 0.7884, 0.6858], ["S", "2a", 0.3956, 0.8155, 0.2457]], "relaxed_in": "r²SCAN+rVV10", "starting_structure": "a calculated one from the Materials Project"}, "ground_state": {"method": "r²SCAN+rVV10", "program": "our DFT code", "energy_above_hull_meV_per_atom": 19, "magnetic_order": "none"}, "notes_on_the_results": {"notes": ["The Born charges, as means over directions and each element's atoms, are 2.27 for As and −1.14 for S.", "The remaining notes are on the crystal's structure and ground state.", "Only estimates put some other structures of this formula higher, so one may still be lower. They rest partly on a stored DFT result in ABINIT's r²SCAN, shifted by a fit to the scale of our DFT code's r²SCAN+rVV10, and partly on a structure that a learned potential relaxed, and DFT didn't."]}, "run_times": {"this_property": ["Our DFT code, r²SCAN+rVV10 finite-difference Γ-point phonons with their ground state (24 atoms, 40 k-points): 32 min on 16 vCPUs (AMD EPYC).", "Our DFT code, r²SCAN DFPT permittivity and Born charges with their ground state (24 atoms, 40 k-points, 192-point k-mesh for the field's response in a reduced basis): 9.3 min on 16 vCPUs (AMD EPYC).", "Together these used 11 vCPU-hours."]}}